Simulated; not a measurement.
{"formula": "GaN", "space_group": "P6_3mc", "property": "the electronic and static permittivities, Born charges and optical vibrations at Γ", "method": {"name": "the dielectric response, starting from the crystal as relaxed in PBE", "program": "our DFT code", "run_in": "PBE", "as_run": ["Our DFT code calculated the response to a field and the vibrations at Γ by perturbation theory in PBE, for the relaxed crystal. The k-mesh may be coarse for the vibrations. It wasn't refined further, since a small error in their forces would change the static permittivity by under 4%."], "by_quantity": ["birefringence: PBE, of the electrons alone, at long wavelengths; in size", "refractive index: PBE, of the electrons alone, at long wavelengths"], "in_general": "Perturbation theory gives the electronic permittivity and, except in most magnets, the Born charges. Where it can't take the ground state's functional, another stands in. Harmonic vibrations give the ions' part. Against measurements, r²SCAN's electronic permittivity was typically 5% off (HSE06's 2%), at worst 31% high or 66% low, and the top frequency 3%. Across 120 crystals, r²SCAN's static permittivity was typically 4% off below 20, and 21% above. Our DFT code gives the electrons' response and force constants. A repeat uses VASP. Our own scripts take slopes where runs give only forces or Berry phases, impose symmetry and sum rules, find the modes, and apply Gonze and Lee's formulas."}, "notes": ["Our DFT code calculated the response to a field and the vibrations at Γ by perturbation theory in PBE, for the relaxed crystal. The k-mesh may be coarse for the vibrations. It wasn't refined further, since a small error in their forces would change the static permittivity by under 4%."], "structure": {"cell": {"a": 3.218, "c": 5.243}, "sites": [["Ga", "2b", "1/3", "2/3", 0], ["N", "2b", "1/3", "2/3", 0.3767]], "relaxed_in": "PBE", "starting_structure": "a calculated one from the Materials Project"}, "values": {"electronic_permittivity": 6.01, "static_permittivity": 10.9, "refractive_index": 2.453, "birefringence": 0.038, "lowest_optical_vibration_at_Γ_in_cm⁻¹": 136, "highest_vibration_at_Γ_without_the_longitudinal_shift_in_cm⁻¹": 657, "highest_vibration_at_Γ_with_the_longitudinal_shift_in_cm⁻¹": 696}, "notes_on_the_results": {"notes": ["Electronic permittivity ε∞, with the ions held: 5.95 in the plane of a and b and 6.14 along c, with a mean of 6.01. Well below the gap and above the vibrations, the mean gives a refractive index of 2.453, and the birefringence is 0.038, with the higher index for a field along c.", "Born charges in e, as means over directions: Ga +2.68, N −2.68. For a shift and a field along c they are +2.78 and −2.78.", "Static permittivity, with the ions free and the cell held: 10.5 in the plane of a and b and 11.6 along c, with a mean of 10.9. Of the 4.86 that the ions add to the mean, 3.02 comes from the vibration at 525 cm⁻¹ (kinetic energy 83% N and 17% Ga) and 1.84 from that at 502 cm⁻¹ (83% N and 17% Ga). The polar vibrations' mean frequency, weighted by what each adds and taken over inverse squares, is 516 cm⁻¹.", "Optical vibrations at Γ, without the longitudinal shift, in cm⁻¹: 136 (×2), 319, 502*, 525* (×2), 532 (×2), 657. Those marked * are infrared-active. The lowest one's kinetic energy is 89% Ga and 11% N, and the highest one's 100% N. With the field that a long polar wave brings, the highest frequency in any direction is 696 cm⁻¹, and that vibration's kinetic energy is 83% N and 17% Ga."]}, "run_times": {"this_calculation": ["Our DFT code, PBE DFPT Γ-point phonons, permittivity and Born charges with their ground state (4 atoms, 405 k-points, 1,568-point k-mesh for the field's response in a reduced basis): 99 s on 4 vCPUs (Intel Xeon)."]}}